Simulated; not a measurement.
{"material": "amorphous B₀.₆Zn₀.₄O₀.₇₉N₀.₃₄ on Si", "family": "amorphous insulators on silicon, germanium and other cubic channels", "design": {"channel": "Si", "host": "B", "guest": "Zn", "share": 0.4, "nitrogen": 0.3}, "what": "one periodic stack of amorphous B₀.₆Zn₀.₄O₀.₇₉N₀.₃₄ and Si(001), with two interfaces", "formula": "Zn30B45N29O70Si88", "method": "A stack is periodic, with two abrupt interfaces on Si(001), and has no native oxide, interlayer, hydrogen or fixed charge. The insulator has just enough extra anions to take the electrons of the faces' cut bonds. The insulator was melted and quenched between the faces by the learned potential PET-MAD, with every mass set to 25 u, under restraints that keep the channel whole, its back bonds free of anions, the anions apart and the film unpolarised. Then r²SCAN relaxed it for up to about eight steps at one k-point, with the channel's inner planes held, and lined up the two sides by the potentials at their atoms. The insulator's edges are medians over 6 cells of the glass alone, which PET-MAD quenched and r²SCAN relaxed. They are from PBE0 with 1/ε∞ of exact exchange, in one snapshot of PET-MAD's zero-point and 300 K vibrations. The channel's edges are HSE06's at r²SCAN's lattice, with the valence edge raised as spin–orbit coupling raises r²SCAN's. The code is our DFT code, but for the channel's lattice and spin–orbit shift and the glass's ε∞, which are VASP's.", "check_against_measurements": {"summary": "This method failed its check, against internal photoemission from one group on 12 channels and photoemission from seven groups on silicon. Between channels, a change in the insulator's conduction edge over the channel's valence edge was 0.68 eV off (root mean square), where 0.5 was allowed and predicting no change gives 0.70. A change of insulator was 0.69 eV off for electrons, against 0.64, and 0.87 for holes, against 0.92. Without silica, both were about twice as far off as predicting no change. Against internal photoemission, the conduction edges of insulators other than silica lay 0.5 eV too low on silicon, on average, and 0.5 eV too high on germanium. Barriers for holes were 0.7 eV too high on average, and Al₂O₃'s and HfO₂'s on silicon 0.9 to 2.3 eV too high. Nine of the alloy channels weren't compared, SiGe among them. The channel's gap, which the barrier for electrons subtracts, is unchecked, as are the density, the permittivity and the bonds.", "properties": {}}, "caveats": ["The potential feels no long-range field, and it sets where the ions near the interface end up, and so the interface's dipole. Melting eight pairs again in r²SCAN moved their mean barriers by up to 0.7 eV, and the standard errors leave that out.", "A stack has a gap if r²SCAN gives it over 0.3 eV at its one k-point. The others are averaged in, and the mean is unsound if they are the majority.", "By our own rule, a cell is partly crystallised if its cations' strongest Bragg peak is over half a perfect crystal's. Glassy ones have 0.15 to 0.4 of it, and some lie between.", "The hybrid's gaps of these glasses can miss those of real films by about 2 eV either way. Silica's is 9.9 eV against a measured 8.9 (Afanas'ev and Stesmans, 2000)."], "this_stack": {"electron_barrier_ev": 1.446, "hole_barrier_ev": 2.85, "r2scan_gap_at_one_k_point_ev": 0.463}, "mean_of_all_stacks": {"electron_barrier_ev": 1.732, "hole_barrier_ev": 2.563, "percent_with_a_gap": 60.0}, "partly_crystallised": false, "strongest_bragg_peak_of_the_cations": 0.122, "mean_atom_of_the_channel_faces": {"bonds_to_insulator_anions": 2.125, "bonds_to_insulator_cations": 0.062, "bonds_along_the_face": 0.0, "share_with_under_four_bonds": 0.0}, "largest_force_left_ev_angstrom": 0.587, "quench_ps": 14.7, "structure_from_learned_potential": {"lattice_angstrom": [[10.88, 0.0, 0.0], [0.0, 10.88, 0.0], [0.0, 0.0, 35.1]], "sites_fractional": [["Si", 0.9566, 0.9841, 0.3944], ["Si", 0.2773, 0.2764, 0.3871], ["Si", 0.0206, 0.5186, 0.3855], ["Si", 0.2235, 0.7327, 0.3842], ["Si", 0.5315, 0.0226, 0.3858], ["Si", 0.7326, 0.2237, 0.3874], ["Si", 0.4719, 0.4848, 0.3878], ["Si", 0.7694, 0.7535, 0.3915], ["Si", 0.125, 0.3706, 0.3486], ["Si", 0.3785, 0.1255, 0.3487], ["Si", 0.1138, 0.8856, 0.3517], ["Si", 0.3718, 0.6264, 0.347], ["Si", 0.6277, 0.3801, 0.3515], ["Si", 0.8689, 0.1169, 0.3478], ["Si", 0.6316, 0.8689, 0.3502], ["Si", 0.878, 0.6268, 0.3474], ["Si", 0.9978, 0.2463, 0.3109], ["Si", 0.2482, 0.0009, 0.3116], ["Si", 0.0011, 0.7553, 0.3102], ["Si", 0.2472, 0.4982, 0.3096], ["Si", 0.5038, 0.2533, 0.311], ["Si", 0.7474, 0.9943, 0.3092], ["Si", 0.501, 0.7514, 0.3106], ["Si", 0.7505, 0.5004, 0.3107], ["Si", 0.125, 0.125, 0.2712], ["Si", 0.375, 0.375, 0.2712], ["Si", 0.125, 0.625, 0.2712], ["Si", 0.375, 0.875, 0.2712], ["Si", 0.625, 0.125, 0.2712], ["Si", 0.875, 0.375, 0.2712], ["Si", 0.625, 0.625, 0.2712], ["Si", 0.875, 0.875, 0.2712], ["Si", 0.0, 0.0, 0.2325], ["Si", 0.25, 0.25, 0.2325], ["Si", 0.0, 0.5, 0.2325], ["Si", 0.25, 0.75, 0.2325], ["Si", 0.5, 0.0, 0.2325], ["Si", 0.75, 0.25, 0.2325], ["Si", 0.5, 0.5, 0.2325], ["Si", 0.75, 0.75, 0.2325], ["Si", 0.125, 0.375, 0.1937], ["Si", 0.375, 0.125, 0.1937], ["Si", 0.125, 0.875, 0.1937], ["Si", 0.375, 0.625, 0.1937], ["Si", 0.625, 0.375, 0.1937], ["Si", 0.875, 0.125, 0.1937], ["Si", 0.625, 0.875, 0.1937], ["Si", 0.875, 0.625, 0.1937], ["Si", 0.0, 0.25, 0.155], ["Si", 0.25, 0.0, 0.155], ["Si", 0.0, 0.75, 0.155], ["Si", 0.25, 0.5, 0.155], ["Si", 0.5, 0.25, 0.155], ["Si", 0.75, 0.0, 0.155], ["Si", 0.5, 0.75, 0.155], ["Si", 0.75, 0.5, 0.155], ["Si", 0.125, 0.125, 0.1162], ["Si", 0.375, 0.375, 0.1162], ["Si", 0.125, 0.625, 0.1162], ["Si", 0.375, 0.875, 0.1162], ["Si", 0.625, 0.125, 0.1162], ["Si", 0.875, 0.375, 0.1162], ["Si", 0.625, 0.625, 0.1162], ["Si", 0.875, 0.875, 0.1162], ["Si", 0.9968, 0.0039, 0.0771], ["Si", 0.2554, 0.2453, 0.0774], ["Si", 0.9997, 0.5001, 0.0749], ["Si", 0.2498, 0.7473, 0.0774], ["Si", 0.5005, 0.0008, 0.0777], ["Si", 0.7537, 0.2496, 0.0761], ["Si", 0.4969, 0.504, 0.08], ["Si", 0.7583, 0.7413, 0.0774], ["Si", 0.1355, 0.3744, 0.0388], ["Si", 0.3756, 0.1186, 0.0381], ["Si", 0.1141, 0.8656, 0.0411], ["Si", 0.3751, 0.6223, 0.0393], ["Si", 0.6215, 0.3819, 0.043], ["Si", 0.8842, 0.1321, 0.0343], ["Si", 0.63, 0.8712, 0.0429], ["Si", 0.8818, 0.6282, 0.0338], ["Si", 0.0484, 0.233, 0.9955], ["Si", 0.1931, 0.9768, 0.9898], ["Si", 0.9878, 0.8115, 0.9832], ["Si", 0.274, 0.4808, 0.9982], ["Si", 0.4824, 0.2714, 0.0038], ["Si", 0.7621, 0.9817, 0.0041], ["Si", 0.5221, 0.7324, 0.0043], ["Si", 0.7229, 0.5194, 0.0005], ["N", 0.2556, 0.0692, 0.7697], ["Zn", 0.669, 0.887, 0.5978], ["O", 0.1548, 0.1234, 0.9854], ["Zn", 0.2124, 0.2147, 0.7492], ["O", 0.5746, 0.2872, 0.634], ["N", 0.3794, 0.3758, 0.4024], ["N", 0.5907, 0.2494, 0.9668], ["O", 0.2038, 0.5511, 0.9648], ["Zn", 0.858, 0.4076, 0.6433], ["O", 0.7712, 0.6871, 0.9224], ["O", 0.5863, 0.7269, 0.7714], ["B", 0.0596, 0.8316, 0.5889], ["B", 0.7588, 0.2004, 0.8017], ["O", 0.9884, 0.7059, 0.9501], ["O", 0.993, 0.6696, 0.4923], ["O", 0.4676, 0.7856, 0.9642], ["O", 0.5539, 0.0175, 0.6058], ["B", 0.7397, 0.6626, 0.6392], ["O", 0.9918, 0.3394, 0.8669], ["B", 0.0834, 0.6385, 0.6239], ["O", 0.4232, 0.618, 0.5305], ["N", 0.9643, 0.071, 0.4351], ["B", 0.9928, 0.4887, 0.5787], ["B", 0.3126, 0.5775, 0.6289], ["O", 0.9316, 0.0311, 0.6435], ["Zn", 0.4808, 0.2032, 0.5926], ["O", 0.5383, 0.008, 0.7341], ["B", 0.1001, 0.447, 0.729], ["N", 0.8206, 0.2512, 0.8333], ["O", 0.1613, 0.5326, 0.8894], ["Zn", 0.8829, 0.7907, 0.7532], ["N", 0.367, 0.1065, 0.6264], ["B", 0.6662, 0.1517, 0.9526], ["Zn", 0.9023, 0.8445, 0.6508], ["B", 0.2484, 0.1193, 0.6278], ["N", 0.5825, 0.5278, 0.7384], ["Zn", 0.663, 0.775, 0.8252], ["B", 0.6895, 0.7463, 0.8979], ["N", 0.1295, 0.6218, 0.4008], ["O", 0.4022, 0.174, 0.5347], ["O", 0.9474, 0.1676, 0.7138], ["O", 0.8699, 0.492, 0.5032], ["B", 0.5288, 0.0362, 0.6971], ["B", 0.8977, 0.1874, 0.4453], ["N", 0.9708, 0.364, 0.5705], ["Zn", 0.2619, 0.9366, 0.8833], ["O", 0.2347, 0.2043, 0.4916], ["O", 0.5311, 0.2976, 0.4911], ["O", 0.6514, 0.1284, 0.8053], ["Zn", 0.5947, 0.174, 0.7525], ["B", 0.5635, 0.2651, 0.6713], ["Zn", 0.5012, 0.8805, 0.7693], ["O", 0.1465, 0.0676, 0.8968], ["O", 0.3531, 0.9021, 0.4754], ["B", 0.1154, 0.9919, 0.5344], ["O", 0.0905, 0.905, 0.963], ["B", 0.9697, 0.5547, 0.7262], ["N", 0.7329, 0.5427, 0.6506], ["O", 0.2063, 0.6227, 0.6374], ["N", 0.3415, 0.7327, 0.8293], ["N", 0.9317, 0.1957, 0.4847], ["O", 0.9883, 0.5841, 0.5536], ["O", 0.5611, 0.1009, 0.8659], ["O", 0.8303, 0.7868, 0.8027], ["O", 0.4763, 0.94, 0.4218], ["B", 0.2334, 0.9463, 0.758], ["O", 0.8191, 0.2607, 0.4251], ["O", 0.9082, 0.5257, 0.9224], ["O", 0.7351, 0.1625, 0.9201], ["N", 0.6023, 0.6805, 0.8721], ["Zn", 0.8559, 0.4425, 0.8394], ["N", 0.7459, 0.7808, 0.6323], ["O", 0.6198, 0.0366, 0.4918], ["B", 0.3175, 0.849, 0.8132], ["O", 0.8711, 0.627, 0.7266], ["Zn", 0.7163, 0.567, 0.7075], ["O", 0.0418, 0.286, 0.952], ["O", 0.2637, 0.8094, 0.4228], ["O", 0.0239, 0.5267, 0.617], ["B", 0.7928, 0.4684, 0.9229], ["O", 0.337, 0.1928, 0.8219], ["B", 0.319, 0.7938, 0.4571], ["B", 0.0632, 0.9148, 0.708], ["O", 0.9577, 0.4802, 0.4255], ["Zn", 0.7878, 0.0003, 0.9051], ["Zn", 0.4533, 0.5056, 0.5664], ["O", 0.6916, 0.899, 0.5447], ["O", 0.4899, 0.3232, 0.7569], ["O", 0.0618, 0.0037, 0.4987], ["O", 0.6725, 0.0401, 0.9713], ["B", 0.3675, 0.8446, 0.9492], ["Zn", 0.0458, 0.4151, 0.9144], ["Zn", 0.9222, 0.3232, 0.5195], ["Zn", 0.88, 0.2002, 0.6608], ["N", 0.126, 0.1359, 0.6293], ["O", 0.3812, 0.1074, 0.4517], ["O", 0.5563, 0.6761, 0.4792], ["B", 0.9956, 0.0817, 0.4767], ["N", 0.7195, 0.676, 0.4304], ["Zn", 0.5765, 0.1759, 0.4568], ["O", 0.6225, 0.6288, 0.9924], ["B", 0.9441, 0.2396, 0.8494], ["Zn", 0.8296, 0.5608, 0.4531], ["N", 0.3048, 0.5007, 0.8317], ["N", 0.9547, 0.7169, 0.8815], ["B", 0.4817, 0.2766, 0.5243], ["N", 0.3766, 0.3703, 0.9815], ["B", 0.0392, 0.0549, 0.8771], ["O", 0.315, 0.8547, 0.7714], ["B", 0.5975, 0.6439, 0.4434], ["B", 0.2303, 0.512, 0.8611], ["B", 0.9498, 0.5811, 0.5159], ["O", 0.1327, 0.9, 0.7398], ["Zn", 0.4352, 0.7394, 0.878], ["O", 0.2098, 0.213, 0.4251], ["N", 0.952, 0.9591, 0.8864], ["B", 0.4031, 0.9825, 0.45], ["O", 0.3236, 0.9478, 0.9686], ["Zn", 0.4212, 0.2234, 0.8709], ["N", 0.0361, 0.7589, 0.6197], ["N", 0.0771, 0.9067, 0.5615], ["O", 0.5043, 0.3413, 0.5578], ["Zn", 0.6798, 0.2531, 0.872], ["Zn", 0.0409, 0.2488, 0.5999], ["O", 0.2169, 0.0668, 0.5439], ["B", 0.6141, 0.3721, 0.9506], ["O", 0.0074, 0.1309, 0.8476], ["Zn", 0.5674, 0.4747, 0.6416], ["Zn", 0.4157, 0.3689, 0.8079], ["O", 0.5207, 0.5709, 0.4225], ["N", 0.4193, 0.5337, 0.6198], ["O", 0.0865, 0.5696, 0.7422], ["B", 0.4677, 0.0221, 0.6331], ["B", 0.403, 0.3574, 0.9398], ["B", 0.5905, 0.0489, 0.8324], ["O", 0.5765, 0.1551, 0.69], ["B", 0.356, 0.6129, 0.8143], ["N", 0.6229, 0.131, 0.4061], ["O", 0.9491, 0.8627, 0.7067], ["B", 0.2997, 0.0789, 0.8096], ["O", 0.5393, 0.3561, 0.8489], ["Zn", 0.891, 0.6493, 0.8318], ["Zn", 0.5853, 0.5066, 0.8719], ["N", 0.7292, 0.4385, 0.9575], ["N", 0.3013, 0.9655, 0.8317], ["Zn", 0.0829, 0.6332, 0.4511], ["O", 0.6877, 0.8691, 0.8936], ["O", 0.4318, 0.5738, 0.7846], ["O", 0.5181, 0.4212, 0.9299], ["N", 0.7766, 0.2224, 0.7614], ["B", 0.5352, 0.6144, 0.7651], ["B", 0.6551, 0.9678, 0.518], ["O", 0.9826, 0.4363, 0.7102], ["O", 0.3367, 0.6825, 0.4729], ["O", 0.8574, 0.8866, 0.9826], ["N", 0.3116, 0.8003, 0.9145], ["O", 0.1154, 0.9769, 0.6776], ["B", 0.2737, 0.1775, 0.4559], ["B", 0.9016, 0.6629, 0.9186], ["Zn", 0.1962, 0.2032, 0.9286], ["B", 0.4412, 0.655, 0.4952], ["B", 0.9581, 0.8382, 0.8827], ["B", 0.5367, 0.4077, 0.7319], ["O", 0.5698, 0.9342, 0.8189], ["O", 0.5493, 0.3704, 0.6931], ["O", 0.1905, 0.3688, 0.7338], ["O", 0.7458, 0.4258, 0.8893], ["B", 0.8669, 0.1977, 0.7379], ["O", 0.4817, 0.9663, 0.6688], ["Zn", 0.1815, 0.6798, 0.9287], ["N", 0.3393, 0.2854, 0.9143], ["B", 0.0541, 0.0437, 0.6502], ["B", 0.285, 0.1463, 0.523], ["O", 0.8712, 0.8616, 0.403]]}, "structure_after_r2scan": {"lattice_angstrom": [[10.88, 0.0, 0.0], [0.0, 10.88, 0.0], [0.0, 0.0, 35.1]], "sites_fractional": [["Si", 0.9568, 0.9846, 0.394], ["Si", 0.2778, 0.2776, 0.3869], ["Si", 0.0198, 0.5155, 0.3843], ["Si", 0.2263, 0.7304, 0.386], ["Si", 0.5292, 0.0199, 0.3848], ["Si", 0.7314, 0.2227, 0.3869], ["Si", 0.4766, 0.4875, 0.3889], ["Si", 0.7744, 0.7529, 0.3898], ["Si", 0.1255, 0.3698, 0.3476], ["Si", 0.378, 0.1254, 0.3483], ["Si", 0.1176, 0.8866, 0.3529], ["Si", 0.3749, 0.6282, 0.3479], ["Si", 0.6294, 0.3803, 0.3513], ["Si", 0.8705, 0.1175, 0.3474], ["Si", 0.633, 0.8673, 0.3497], ["Si", 0.879, 0.6263, 0.3461], ["Si", 0.998, 0.2463, 0.3102], ["Si", 0.2483, 0.0009, 0.3114], ["Si", 0.004, 0.7565, 0.3106], ["Si", 0.2494, 0.4998, 0.3102], ["Si", 0.5038, 0.254, 0.3113], ["Si", 0.7478, 0.995, 0.3093], ["Si", 0.5015, 0.7512, 0.3103], ["Si", 0.7504, 0.5, 0.3102], ["Si", 0.125, 0.125, 0.2712], ["Si", 0.375, 0.375, 0.2712], ["Si", 0.125, 0.625, 0.2712], ["Si", 0.375, 0.875, 0.2712], ["Si", 0.625, 0.125, 0.2712], ["Si", 0.875, 0.375, 0.2712], ["Si", 0.625, 0.625, 0.2712], ["Si", 0.875, 0.875, 0.2712], ["Si", 0.0, 0.0, 0.2325], ["Si", 0.25, 0.25, 0.2325], ["Si", 0.0, 0.5, 0.2325], ["Si", 0.25, 0.75, 0.2325], ["Si", 0.5, 0.0, 0.2325], ["Si", 0.75, 0.25, 0.2325], ["Si", 0.5, 0.5, 0.2325], ["Si", 0.75, 0.75, 0.2325], ["Si", 0.125, 0.375, 0.1937], ["Si", 0.375, 0.125, 0.1937], ["Si", 0.125, 0.875, 0.1937], ["Si", 0.375, 0.625, 0.1937], ["Si", 0.625, 0.375, 0.1937], ["Si", 0.875, 0.125, 0.1937], ["Si", 0.625, 0.875, 0.1937], ["Si", 0.875, 0.625, 0.1937], ["Si", 0.0, 0.25, 0.155], ["Si", 0.25, 0.0, 0.155], ["Si", 0.0, 0.75, 0.155], ["Si", 0.25, 0.5, 0.155], ["Si", 0.5, 0.25, 0.155], ["Si", 0.75, 0.0, 0.155], ["Si", 0.5, 0.75, 0.155], ["Si", 0.75, 0.5, 0.155], ["Si", 0.125, 0.125, 0.1162], ["Si", 0.375, 0.375, 0.1162], ["Si", 0.125, 0.625, 0.1162], ["Si", 0.375, 0.875, 0.1162], ["Si", 0.625, 0.125, 0.1162], ["Si", 0.875, 0.375, 0.1162], ["Si", 0.625, 0.625, 0.1162], ["Si", 0.875, 0.875, 0.1162], ["Si", 0.9978, 0.0078, 0.0772], ["Si", 0.2491, 0.2497, 0.0791], ["Si", 0.9975, 0.4995, 0.0735], ["Si", 0.2552, 0.7466, 0.078], ["Si", 0.5012, 0.9984, 0.0793], ["Si", 0.7496, 0.2487, 0.0753], ["Si", 0.4959, 0.5025, 0.0793], ["Si", 0.7542, 0.7421, 0.0764], ["Si", 0.1218, 0.3615, 0.0376], ["Si", 0.3536, 0.1008, 0.0435], ["Si", 0.1806, 0.9277, 0.0514], ["Si", 0.3647, 0.6116, 0.0384], ["Si", 0.6055, 0.369, 0.0409], ["Si", 0.8709, 0.1207, 0.033], ["Si", 0.6156, 0.8631, 0.0422], ["Si", 0.8709, 0.6229, 0.03], ["Si", 0.0286, 0.2175, 0.9943], ["Si", 0.1598, 0.9508, 0.9891], ["Si", 0.9355, 0.7677, 0.9793], ["Si", 0.2559, 0.469, 0.9984], ["Si", 0.4587, 0.255, 0.0027], ["Si", 0.7439, 0.9697, 0.0025], ["Si", 0.5052, 0.725, 0.0031], ["Si", 0.7014, 0.5089, 0.997], ["N", 0.2013, 0.0643, 0.7705], ["Zn", 0.6319, 0.8817, 0.5955], ["O", 0.1211, 0.0965, 0.9828], ["Zn", 0.1262, 0.198, 0.7475], ["O", 0.5456, 0.2784, 0.6323], ["N", 0.3806, 0.3778, 0.4008], ["N", 0.5662, 0.2391, 0.965], ["O", 0.183, 0.5432, 0.9663], ["Zn", 0.8395, 0.4225, 0.6526], ["O", 0.7375, 0.6647, 0.9166], ["O", 0.5379, 0.7206, 0.7678], ["B", 0.0265, 0.8372, 0.5913], ["B", 0.7329, 0.1757, 0.8007], ["O", 0.9545, 0.6925, 0.9398], ["O", 0.0345, 0.6567, 0.4962], ["O", 0.4426, 0.781, 0.9645], ["O", 0.5153, 0.01, 0.6045], ["B", 0.7009, 0.6607, 0.6391], ["O", 0.961, 0.3337, 0.862], ["B", 0.0425, 0.6412, 0.622], ["O", 0.4704, 0.6367, 0.5357], ["N", 0.9611, 0.0716, 0.4346], ["B", 0.9684, 0.4873, 0.5804], ["B", 0.2779, 0.5715, 0.6217], ["O", 0.8933, 0.038, 0.6456], ["Zn", 0.4489, 0.1939, 0.5921], ["O", 0.5007, 0.0033, 0.7336], ["B", 0.0489, 0.4465, 0.7297], ["N", 0.7974, 0.2196, 0.8324], ["O", 0.1367, 0.5178, 0.8891], ["Zn", 0.835, 0.8011, 0.752], ["N", 0.3346, 0.1038, 0.6284], ["B", 0.6437, 0.1422, 0.9517], ["Zn", 0.8595, 0.8465, 0.6508], ["B", 0.2161, 0.1144, 0.6305], ["N", 0.5326, 0.5226, 0.7356], ["Zn", 0.6188, 0.7606, 0.822], ["B", 0.6528, 0.7272, 0.8941], ["N", 0.129, 0.6178, 0.3983], ["O", 0.3926, 0.1524, 0.5328], ["O", 0.9543, 0.1654, 0.7237], ["O", 0.8788, 0.4991, 0.5014], ["B", 0.4955, 0.0292, 0.6965], ["B", 0.8943, 0.1878, 0.4449], ["N", 0.9604, 0.364, 0.5697], ["Zn", 0.2305, 0.9183, 0.8829], ["O", 0.2241, 0.1831, 0.4908], ["O", 0.516, 0.29, 0.4913], ["O", 0.621, 0.1097, 0.8036], ["Zn", 0.5646, 0.1673, 0.7523], ["B", 0.5327, 0.2553, 0.6697], ["Zn", 0.4543, 0.8759, 0.7683], ["O", 0.1049, 0.0311, 0.9035], ["O", 0.3533, 0.9045, 0.4757], ["B", 0.0949, 0.986, 0.5354], ["O", 0.063, 0.8469, 0.9758], ["B", 0.9223, 0.5625, 0.7253], ["N", 0.6954, 0.5417, 0.6516], ["O", 0.172, 0.6237, 0.625], ["N", 0.2971, 0.7239, 0.8277], ["N", 0.9267, 0.1956, 0.4844], ["O", 0.9765, 0.5849, 0.5562], ["O", 0.5339, 0.0861, 0.865], ["O", 0.7837, 0.7807, 0.8002], ["O", 0.471, 0.9365, 0.4202], ["B", 0.1832, 0.9416, 0.759], ["O", 0.8141, 0.2609, 0.425], ["O", 0.8785, 0.5079, 0.916], ["O", 0.7098, 0.1484, 0.9186], ["N", 0.5659, 0.6627, 0.8678], ["Zn", 0.8223, 0.4229, 0.8341], ["N", 0.7049, 0.7793, 0.632], ["O", 0.6161, 0.0342, 0.4874], ["B", 0.2722, 0.8411, 0.8121], ["O", 0.8267, 0.6376, 0.7233], ["Zn", 0.6696, 0.5724, 0.7084], ["O", 0.0223, 0.2742, 0.9512], ["O", 0.2631, 0.79, 0.4275], ["O", 0.9765, 0.529, 0.62], ["B", 0.7614, 0.4551, 0.918], ["O", 0.3034, 0.1813, 0.8217], ["B", 0.3246, 0.789, 0.4612], ["B", 0.0166, 0.9164, 0.709], ["O", 0.9622, 0.4768, 0.4252], ["Zn", 0.7475, 0.9822, 0.9025], ["Zn", 0.4375, 0.5032, 0.5641], ["O", 0.6771, 0.9098, 0.5446], ["O", 0.4574, 0.313, 0.7557], ["O", 0.0451, 0.9974, 0.4994], ["O", 0.6514, 0.0337, 0.9719], ["B", 0.3393, 0.8305, 0.9483], ["Zn", 0.0163, 0.3956, 0.9111], ["Zn", 0.9208, 0.3258, 0.518], ["Zn", 0.8388, 0.2045, 0.6556], ["N", 0.0933, 0.1317, 0.6312], ["O", 0.3757, 0.1055, 0.4485], ["O", 0.5722, 0.6887, 0.4785], ["B", 0.9876, 0.0796, 0.4766], ["N", 0.7235, 0.6706, 0.4275], ["Zn", 0.5687, 0.1786, 0.4547], ["O", 0.6091, 0.6262, 0.9898], ["B", 0.92, 0.2236, 0.849], ["Zn", 0.8308, 0.5557, 0.4514], ["N", 0.2755, 0.4906, 0.8296], ["N", 0.9094, 0.6998, 0.8723], ["B", 0.4604, 0.2643, 0.5233], ["N", 0.3542, 0.3555, 0.9808], ["B", 0.006, 0.0335, 0.8792], ["O", 0.2681, 0.8501, 0.7702], ["B", 0.6034, 0.6462, 0.4429], ["B", 0.2031, 0.4998, 0.86], ["B", 0.9629, 0.5808, 0.5167], ["O", 0.0807, 0.8944, 0.7412], ["Zn", 0.4001, 0.7222, 0.8753], ["O", 0.207, 0.2203, 0.425], ["N", 0.9107, 0.9419, 0.8812], ["B", 0.3999, 0.981, 0.4486], ["O", 0.2872, 0.9339, 0.9655], ["Zn", 0.3943, 0.2085, 0.8703], ["N", 0.9959, 0.7617, 0.6212], ["N", 0.0447, 0.9123, 0.5639], ["O", 0.4636, 0.3334, 0.5566], ["Zn", 0.6533, 0.2362, 0.8702], ["Zn", 0.0179, 0.2466, 0.6005], ["O", 0.2044, 0.0501, 0.544], ["B", 0.5856, 0.361, 0.9478], ["O", 0.9978, 0.1246, 0.8525], ["Zn", 0.5328, 0.4671, 0.6414], ["Zn", 0.3748, 0.3501, 0.807], ["O", 0.5211, 0.5694, 0.4253], ["N", 0.3859, 0.523, 0.6172], ["O", 0.0293, 0.5627, 0.747], ["B", 0.4333, 0.0158, 0.6331], ["B", 0.3749, 0.3415, 0.9385], ["B", 0.5565, 0.0343, 0.831], ["O", 0.5479, 0.1456, 0.6883], ["B", 0.3103, 0.6063, 0.8105], ["N", 0.6187, 0.1312, 0.4044], ["O", 0.8993, 0.8724, 0.7062], ["B", 0.2553, 0.0722, 0.8092], ["O", 0.5082, 0.3371, 0.8455], ["Zn", 0.8463, 0.6306, 0.8236], ["Zn", 0.552, 0.489, 0.8674], ["N", 0.7006, 0.4294, 0.9535], ["N", 0.2568, 0.9568, 0.831], ["Zn", 0.0891, 0.6183, 0.4498], ["O", 0.6461, 0.8507, 0.8928], ["O", 0.3688, 0.5783, 0.7764], ["O", 0.4875, 0.4072, 0.9275], ["N", 0.7511, 0.2019, 0.7601], ["B", 0.4802, 0.611, 0.7609], ["B", 0.6455, 0.9716, 0.5158], ["O", 0.9391, 0.452, 0.7045], ["O", 0.3532, 0.6859, 0.4804], ["O", 0.827, 0.8715, 0.9775], ["N", 0.2851, 0.7825, 0.914], ["O", 0.0758, 0.9752, 0.6792], ["B", 0.2674, 0.1718, 0.4548], ["B", 0.8679, 0.6443, 0.9102], ["Zn", 0.1717, 0.1775, 0.9269], ["B", 0.4659, 0.6673, 0.4991], ["B", 0.9147, 0.8212, 0.8751], ["B", 0.4966, 0.3989, 0.7302], ["O", 0.5264, 0.9215, 0.8177], ["O", 0.5134, 0.3604, 0.6913], ["O", 0.1321, 0.3624, 0.7345], ["O", 0.7125, 0.409, 0.8851], ["B", 0.8557, 0.1844, 0.7419], ["O", 0.4492, 0.958, 0.6682], ["Zn", 0.1561, 0.6638, 0.9287], ["N", 0.3095, 0.2685, 0.9136], ["B", 0.0172, 0.0451, 0.6522], ["B", 0.2741, 0.1247, 0.522], ["O", 0.873, 0.8614, 0.4021]]}, "definitions": "The barrier for holes is the channel's valence edge less the insulator's, and that for electrons is the insulator's conduction edge less the channel's. By our own rule, the glass's valence edge passes over one filled level for every 20 anions, which in oxides usually puts it 0.2 to 0.7 eV under the highest, and with nitrogen can put it further. Its conduction edge passes over up to as many empty levels that are spread over fewer than ten atoms.", "run_times": ["r²SCAN and HSE06 on the channel's crystal in our DFT code (8 atoms): 26 s on 16 vCPUs (Intel Xeon).", "melt, quench and vibrations of the glass with PET-MAD, 6 runs (145 atoms): 1,490 to 4,319 s each on 4 vCPUs (AMD EPYC, Intel Xeon).", "r²SCAN relaxation of the glass in our DFT code, 6 runs (145 atoms): 373 to 1,605 s each on 16 vCPUs (AMD EPYC, Intel Xeon).", "levels of the glass in our DFT code, once with HSE06 and twice with dielectric-dependent PBE0, 6 runs (145 atoms): 395 to 650 s each on 16 vCPUs (AMD EPYC, Intel Xeon).", "melt and quench of the insulator on the channel with PET-MAD, 10 runs (262 atoms): 1,441 to 2,461 s each on 16 vCPUs (AMD EPYC).", "r²SCAN relaxation of the stack in our DFT code, 10 runs (262 atoms): 162 to 548 s each on 16 vCPUs (AMD EPYC, Intel Xeon)."]}